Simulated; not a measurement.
{"material": "AlN with La on 8.33% of the cation sites, with the dopants confined to every second basal plane, stress-free", "series": ["AlN with 4 La on cation sites, in a cell of 48 formula units, stress-free: the dopants' arrangement changes", "AlN with 4 X on cation sites, in a cell of 48 formula units, with the dopants confined to every second basal plane, stress-free: the element X changes", "AlN with n La on cation sites, in a cell of 48 formula units, with the dopants confined to every second basal plane, stress-free: the number n changes"], "method": "Plane-wave PAW DFT in our DFT code, with static nuclei, in a neutral periodic cell of 48 formula units, Al44La4N48. Structures were searched with the learned potential PET-MAD, which also proposed the steps, and relaxed on r²SCAN+rVV10's forces at the k-point (¼, ¼, ¼). Values in r²SCAN, PBEsol and LDA are each relaxed again in that functional, on its own lattice, and HSE06's are single points on the r²SCAN+rVV10 structures. Energies, gaps and charges are taken on four k-points that include Γ, after a search for lower electronic states, which also tries spin in the main method, and in the others if the gap is narrow. A gap is between the last filled and the first empty level there, a defect's included. The smooth cutoff is centred at 570 eV, or 510 eV in HSE06. The cell's size and c/a are free, and it keeps its hexagonal or cubic shape. Coordinations are Hoppe's effective ones, with their weighted bond lengths. The layered structure is the wurtzite's own cell, relaxed with each column's mean buckling held at zero, so it needn't be a minimum. Rock salt and zinc blende have a quasi-random arrangement of their own. Two cells' levels are lined up by the mean electrostatic potential at their N atoms. There is no vibrational, surface or interface energy.", "known_errors": ["The checks against measurements give mean differences, for r²SCAN+rVV10 unless another method is named. Our marks were set beforehand. A value's is in brackets, and changes between compositions or stresses have to be within 50% of their size, with 80% going the right way.", "The lattice constant a, against AlScN and GaScN films: 0.8% off on 13 values (mark 1%); the changes are 31% off; 9 of 9 go the right way. This met our marks.", "The ratio c/a, against AlScN, AlBN, GaScN and ZnMgO films: 0.9% off on 20 values (mark 1.5%); the changes are 33% off; 12 of 12 go the right way. This met our marks.", "The HSE06 gap, against AlScN, AlBN, AlYN and ZnMgO films: 12% off on 13 values (mark 10%); the changes are 39% off; 7 of 8 go the right way. This missed our marks.", "The dopant's share past which rock salt is lower than wurtzite, against where it first appears in films: 33% off on 4 values (mark 25%). This missed our marks. It's 49% against 35 to 40% in AlScN, 37% against 58% in ZnMgO, and 19% against 30% in AlCrN.", "Other dopants weren't checked, nor the effects of vacancies or strain.", "VASP's r²SCAN+rVV10 differs by 1% on 7 energies (of 339 meV per formula unit on average).", "In undoped crystals, on 33 energies (of 350 meV per formula unit on average), the differences from the RPA are 3% for r²SCAN+rVV10, 5% for r²SCAN, 9% for PBEsol, 6% for LDA and 4% for HSE06.", "A doped cell's stress-free phases are searched twice, the second time harder. So a lower form may remain.", "Another quasi-random arrangement of the dopants changed 36 energies between phases by 5% on average, and 27 meV per formula unit at most."], "energy_over_the_wurtzite_phase_meV_per_formula_unit": {"layered hexagonal (held flat)": {"r²SCAN+rVV10": 325.4, "r²SCAN": 333.2, "PBEsol": 272.9, "LDA": 276.4, "HSE06": 318.2, "methods_agree_on_the_sign": "yes"}, "rock salt": {"r²SCAN+rVV10": 446.2, "r²SCAN": 481.3, "PBEsol": 343.4, "LDA": 339.5, "HSE06": 439.9, "methods_agree_on_the_sign": "yes"}, "zinc blende": {"r²SCAN+rVV10": 53.3, "r²SCAN": 53.9, "PBEsol": 50.7, "LDA": 51.2, "HSE06": 58.1, "methods_agree_on_the_sign": "yes"}}, "lowest_of_these": {"r²SCAN+rVV10": "wurtzite", "r²SCAN": "wurtzite", "PBEsol": "wurtzite", "LDA": "wurtzite", "HSE06": "wurtzite"}, "changes": {"from": "AlN with La on 8.33% of the cation sites, stress-free", "the wurtzite phase's own energy, in meV per formula unit": {"r²SCAN+rVV10": -9.9, "r²SCAN": -9.9, "PBEsol": -9.1, "LDA": -9.7, "HSE06": -9.2, "methods_agree_on_the_sign": "yes"}, "the layered hexagonal (held flat) phase's energy over the wurtzite phase's, in meV per formula unit": {"r²SCAN+rVV10": 50.9, "r²SCAN": 50.8, "PBEsol": 45.4, "LDA": 46.6, "HSE06": 49.6, "methods_agree_on_the_sign": "yes"}, "the rock salt phase's energy over the wurtzite phase's, in meV per formula unit": {"r²SCAN+rVV10": 9.9, "r²SCAN": 9.9, "PBEsol": 9.2, "LDA": 9.7, "HSE06": 9.2, "methods_agree_on_the_sign": "yes"}, "the zinc blende phase's energy over the wurtzite phase's, in meV per formula unit": {"r²SCAN+rVV10": 9.9, "r²SCAN": 9.9, "PBEsol": 9.1, "LDA": 9.7, "HSE06": 9.2, "methods_agree_on_the_sign": "yes"}, "the wurtzite phase's gap, in eV": {"r²SCAN+rVV10": -0.2, "r²SCAN": -0.2, "PBEsol": -0.15, "LDA": -0.19, "HSE06": -0.2, "methods_agree_on_the_sign": "yes"}, "the wurtzite phase's last filled and first empty levels, in eV": {"HSE06": [0.14, -0.06]}}, "phases": {"wurtzite": {"search": "PET-MAD relaxed 51 starts, of which 51 kept this phase, and r²SCAN+rVV10 refined 2.", "r²SCAN+rVV10": {"a_A": 3.174, "c_A": 5.093, "c_over_a": 1.604, "mean_u": 0.3812, "least_and_most_buckling_of_a_column_A": [0.12, 0.72], "volume_per_cation_site_A3": 22.22, "by_element": {"Al": {"coordination": 4.0, "bond_A": 1.904, "bader_charge_e": 2.49}, "La": {"coordination": 4.2, "bond_A": 2.321, "bader_charge_e": 1.81}, "N": {"coordination": 3.7, "bond_A": 1.908, "bader_charge_e": -2.43}}}, "r²SCAN": {"a_A": 3.179, "c_A": 5.1}, "PBEsol": {"a_A": 3.181, "c_A": 5.095}, "LDA": {"a_A": 3.156, "c_A": 5.057}, "gap_eV": {"r²SCAN+rVV10": 3.2, "r²SCAN": 3.22, "PBEsol": 2.62, "LDA": 2.72, "HSE06": 4.03}}, "layered hexagonal (held flat)": {"r²SCAN+rVV10": {"a_A": 3.406, "c_A": 4.233, "c_over_a": 1.243, "mean_u": 0.5, "least_and_most_buckling_of_a_column_A": [0.0, 0.0], "volume_per_cation_site_A3": 21.26, "by_element": {"Al": {"coordination": 4.4, "bond_A": 1.958, "bader_charge_e": 2.51}, "La": {"coordination": 4.8, "bond_A": 2.313, "bader_charge_e": 1.78}, "N": {"coordination": 4.2, "bond_A": 1.964, "bader_charge_e": -2.45}}}, "r²SCAN": {"a_A": 3.41, "c_A": 4.24}, "PBEsol": {"a_A": 3.414, "c_A": 4.233}, "LDA": {"a_A": 3.389, "c_A": 4.193}, "gap_eV": {"r²SCAN+rVV10": 2.41, "r²SCAN": 2.45, "PBEsol": 1.96, "LDA": 2.0, "HSE06": 3.07}, "last_filled_and_first_empty_levels'_shifts_from_the_wurtzite_phase_eV": {"HSE06": [0.44, -0.53]}}, "rock salt": {"search": "PET-MAD relaxed 51 starts, of which 51 kept this phase, and r²SCAN+rVV10 refined 2.", "r²SCAN+rVV10": {"a_A": 4.216, "volume_per_cation_site_A3": 18.73, "by_element": {"Al": {"coordination": 5.2, "bond_A": 2.01, "bader_charge_e": 2.52}, "La": {"coordination": 6.3, "bond_A": 2.424, "bader_charge_e": 1.8}, "N": {"coordination": 4.9, "bond_A": 2.013, "bader_charge_e": -2.46}}}, "r²SCAN": {"a_A": 4.224}, "PBEsol": {"a_A": 4.213}, "LDA": {"a_A": 4.179}, "gap_eV": {"r²SCAN+rVV10": 2.76, "r²SCAN": 2.77, "PBEsol": 2.39, "LDA": 2.37, "HSE06": 3.43}, "last_filled_and_first_empty_levels'_shifts_from_the_wurtzite_phase_eV": {"HSE06": [0.26, -0.34]}}, "zinc blende": {"search": "PET-MAD relaxed 51 starts, of which 51 kept this phase, and r²SCAN+rVV10 refined 2.", "r²SCAN+rVV10": {"a_A": 4.462, "volume_per_cation_site_A3": 22.21, "by_element": {"Al": {"coordination": 4.0, "bond_A": 1.904, "bader_charge_e": 2.48}, "La": {"coordination": 4.0, "bond_A": 2.311, "bader_charge_e": 1.79}, "N": {"coordination": 3.7, "bond_A": 1.907, "bader_charge_e": -2.43}}}, "r²SCAN": {"a_A": 4.468}, "PBEsol": {"a_A": 4.469}, "LDA": {"a_A": 4.434}, "gap_eV": {"r²SCAN+rVV10": 3.13, "r²SCAN": 3.17, "PBEsol": 2.54, "LDA": 2.57, "HSE06": 3.84}, "last_filled_and_first_empty_levels'_shifts_from_the_wurtzite_phase_eV": {"HSE06": [-0.18, -0.38]}}}, "r²SCAN+rVV10_structure_of_the_wurtzite_phase": {"cell_A": [[9.522, 0.0, 0.0], [0.0, 10.995, 0.0], [0.0, 0.0, 10.186]], "fractional_positions": {"Al": "0.0007 0.9934 0.9963; 0.1617 0.2568 0.9980; 0.9973 0.1638 0.2456; 0.1563 0.4136 0.2413; 0.9885 0.9972 0.5007; 0.1524 0.2554 0.4955; 0.0003 0.1661 0.7469; 0.1627 0.4169 0.7604; 0.9968 0.5011 0.0003; 0.1600 0.7422 0.0002; 0.9977 0.6643 0.2494; 0.1541 0.9106 0.2539; 0.9894 0.4972 0.4979; 0.1562 0.7483 0.4974; 0.0003 0.6640 0.7486; 0.1615 0.9119 0.7559; 0.5023 0.2684 0.9966; 0.3326 0.1789 0.2549; 0.5090 0.4153 0.2405; 0.5101 0.2576 0.4971; 0.3340 0.1805 0.7518; 0.5028 0.4193 0.7615; 0.3299 0.5010 0.9997; 0.5057 0.7362 0.0006; 0.3322 0.6737 0.2442; 0.5064 0.9103 0.2700; 0.5065 0.7462 0.5008; 0.3330 0.6674 0.7607; 0.5055 0.9082 0.7470; 0.8348 0.2595 0.9955; 0.6662 0.1679 0.2606; 0.8328 0.4159 0.2498; 0.6751 0.9986 0.5035; 0.8357 0.2499 0.4982; 0.6673 0.1769 0.7401; 0.8350 0.4164 0.7479; 0.6744 0.5015 0.9994; 0.8399 0.7430 0.9966; 0.6687 0.6649 0.2490; 0.8341 0.9130 0.2618; 0.6761 0.4974 0.4979; 0.8324 0.7451 0.4994; 0.6684 0.6636 0.7497; 0.8405 0.9106 0.7420", "La": "0.3375 0.0038 0.0019; 0.3226 0.0048 0.4988; 0.3320 0.4938 0.4951; 0.6809 0.0074 0.9991", "N": "0.9938 0.9983 0.1850; 0.1629 0.2461 0.1839; 0.9969 0.1598 0.4363; 0.1288 0.4066 0.4225; 0.0039 0.0007 0.6867; 0.1635 0.2533 0.6860; 0.9980 0.1637 0.9378; 0.1589 0.4200 0.9475; 0.9943 0.5009 0.1861; 0.1618 0.7483 0.1864; 0.9955 0.6598 0.4387; 0.1260 0.9014 0.4321; 0.0014 0.4990 0.6879; 0.1678 0.7478 0.6884; 0.0007 0.6594 0.9368; 0.1470 0.8997 0.9366; 0.3315 0.0002 0.2421; 0.5030 0.2463 0.1839; 0.3323 0.2126 0.4342; 0.5358 0.4082 0.4215; 0.3342 0.0039 0.7343; 0.4992 0.2578 0.6834; 0.3341 0.2067 0.9309; 0.5037 0.4309 0.9487; 0.3319 0.4989 0.1975; 0.5037 0.7503 0.1888; 0.3316 0.6990 0.4280; 0.5272 0.9043 0.4515; 0.3317 0.4992 0.7264; 0.4995 0.7412 0.6878; 0.3306 0.6667 0.9490; 0.5117 0.8844 0.9238; 0.6672 0.9999 0.2268; 0.8307 0.2486 0.1877; 0.6691 0.1650 0.4483; 0.8328 0.4128 0.4383; 0.6713 0.0026 0.6966; 0.8386 0.2518 0.6850; 0.6652 0.2050 0.9212; 0.8379 0.4204 0.9363; 0.6722 0.5014 0.1855; 0.8333 0.7508 0.1894; 0.6689 0.6608 0.4384; 0.8320 0.9107 0.4483; 0.6672 0.4980 0.6892; 0.8338 0.7447 0.6863; 0.6740 0.6619 0.9386; 0.8603 0.8972 0.9234"}}, "run_times": ["one phase's search with PET-MAD, and its r²SCAN+rVV10 relaxations in our DFT code, 4 runs (96 atoms): 123 to 177 s each on 8 vCPUs (AMD EPYC).", "one phase's search with PET-MAD, and its r²SCAN+rVV10 relaxations in our DFT code, 2 runs (96 atoms): 157 to 181 s each on 4 vCPUs (AMD EPYC).", "one route's r²SCAN+rVV10 relaxations and elastic bands in our DFT code, with starts and steps from PET-MAD (96 atoms): 1,112 s on 8 vCPUs (Intel Xeon).", "r²SCAN+rVV10 single points in our DFT code, with a search for lower electronic states and Bader charges (96 atoms): 416 s on 8 vCPUs (Intel Xeon).", "the phases, bands and saddle relaxed again in r²SCAN, in our DFT code, with steps from PET-MAD (96 atoms): 323 s on 8 vCPUs (Intel Xeon).", "r²SCAN single points in our DFT code, with a search for lower electronic states (96 atoms): 193 s on 8 vCPUs (Intel Xeon).", "the phases, bands and saddle relaxed again in PBEsol, in our DFT code, with steps from PET-MAD (96 atoms): 836 s on 8 vCPUs (Intel Xeon).", "PBEsol single points in our DFT code, with a search for lower electronic states (96 atoms): 213 s on 8 vCPUs (Intel Xeon).", "the phases, bands and saddle relaxed again in LDA, in our DFT code, with steps from PET-MAD (96 atoms): 480 s on 8 vCPUs (Intel Xeon).", "LDA single points in our DFT code, with a search for lower electronic states (96 atoms): 110 s on 8 vCPUs (Intel Xeon).", "HSE06 single points in our DFT code, with a search for lower electronic states (96 atoms): 680 s on 16 vCPUs (AMD EPYC)."]}